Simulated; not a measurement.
{"formula": "NbC", "space_group": "Fm-3m", "property": "the elastic constants, and the bulk, shear and Young's moduli", "method": {"name": "small strains, starting from the crystal as relaxed in rev-vdW-DF2", "program": "VASP 6.6.1", "run_in": "rev-vdW-DF2", "as_run": ["VASP strained the relaxed crystal, in rev-vdW-DF2."], "in_general": "The cell is strained slightly along each independent direction, its atoms are relaxed, and the elastic constants are read from the stresses, in the ground state's own method and magnetic order. The moduli are Hill's means for a dense polycrystal at 0 K. They say how a perfect crystal gives at first, and nothing of when it yields or breaks. Our DFT code, VASP or ABINIT gives the forces and stresses, and our own scripts fit the constants to them. Outside our DFT code they also relax the atoms, and they correct VASP's stress for its cutoff."}, "notes": ["VASP strained the relaxed crystal, in rev-vdW-DF2."], "values": {"bulk_modulus_in_GPa": 309, "shear_modulus_in_GPa": 210, "Young's_modulus_in_GPa": 513}, "structure": {"cell": {"a": 4.474}, "sites": [["Nb", "4a", 0, 0, 0], ["C", "4b", 0.5, 0.5, 0.5]], "relaxed_in": "rev-vdW-DF2", "starting_structure": "a measured one from the Crystallography Open Database"}, "notes_on_the_results": {"notes": ["Elastic constants in GPa (atoms relaxed under strains of about 2%): C₁₁ = 688, C₁₂ = 119, C₄₄ = 171.", "A polycrystal, by Hill's mean: bulk modulus 309 GPa, shear modulus 210 GPa, Young's modulus 513 GPa, Poisson's ratio 0.22."]}, "run_times": {"this_calculation": ["The learned potential PET-OMat, finite-difference Hessian to precondition DFT's relaxation, 2 runs (2 atoms): 1 s each on 4 vCPUs (AMD EPYC).", "VASP, rev-vdW-DF2 relaxation in a fixed cell for the elastic constants, 2 runs (2 atoms, 26×26×26 k-mesh, 1 step): 1.7 to 1.8 min each on 16 vCPUs (AMD EPYC).", "Together these used 57 vCPU-minutes."]}}